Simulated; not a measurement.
{"formula": "Y2MgZn7", "space_group": "P-4m2", "property": "plasma frequency and Fermi velocity", "method": {"name": "r²SCAN", "program": "The DFT code and BoltzTraP2 26.3.1", "known_error": "In our tests on 28 metals, its plasma frequencies missed the measured ones by 13% in the median and were mostly too high, most of all in the magnets Fe and FeSn, at 1.7 and 2.6 times the measured."}, "notes": ["BoltzTraP2 interpolated the bands from 702 irreducible k-points. The sums over the Fermi surface are at 300 K, without spin–orbit coupling. The plasma frequency is Drude's, unscreened. All electrons are taken to have one mean free path λ, which isn't calculated. Correlations that make electrons heavier are left out."], "values": {"plasma_frequency_eV": 5.92, "rms_fermi_velocity_1e5_m_per_s": 6.99, "resistivity_times_mean_free_path_1e-16_ohm_m2": 10.3, "lowest_plasma_frequency_eV": 5.07, "highest_plasma_frequency_eV": 6.31, "resistivity_times_mean_free_path_along_best_axis_1e-16_ohm_m2": 9.02, "resistivity_times_mean_free_path_along_worst_axis_1e-16_ohm_m2": 14.5}, "structure": {"cell": {"a": 4.088, "c": 11.024}, "sites": [["Y", "2g", 0, 0.5, 0.2652], ["Mg", "1a", 0, 0, 0], ["Zn", "1b", 0.5, 0.5, 0], ["Zn", "1c", 0.5, 0.5, 0.5], ["Zn", "1d", 0, 0, 0.5], ["Zn", "2g", 0, 0.5, 0.6303], ["Zn", "2g", 0, 0.5, 0.849]], "relaxed_in": "r²SCAN", "starting_structure": "a calculated one from the Alexandria database"}, "ground_state": {"method": "r²SCAN", "program": "dft", "energy_above_hull_meV_per_atom": 32, "magnetic_order": "none"}, "notes_on_the_results": {"notes": ["The plasma frequency is 6.31 eV in the ab plane and 5.07 along c, with a root mean square of 5.92. On their own k-mesh, these sums have 0.51 states per eV and atom at the Fermi level.", "The resistivity times λ is 9.02 × 10⁻¹⁶ Ω m² in the ab plane and 14.5 along c, with a harmonic mean of 10.3."]}, "run_times": {"this_property": ["r²SCAN single point with band energies (10 atoms, 256 k-points, bands at 50 k-points): 27 s on 4 vCPUs (Intel Xeon).", "r²SCAN single point with band energies, 6 runs (10 atoms, 256 k-points): from 12 s (bands at 126 k-points) to 23 s (bands at 320 k-points) on 16 vCPUs (AMD EPYC), summing to 1.8 min.", "BoltzTraP2, band interpolation and Boltzmann transport, 4 runs (10 atoms, 9 bands): from 8 s (50 irreducible k-points) to 15 s (702 irreducible k-points) on 4 vCPUs (AMD EPYC), summing to 43 s.", "Together these used 34 vCPU-minutes."]}}